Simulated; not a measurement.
{"formula": "IrPt2Zn8", "space_group": "Immm", "property": "optical response and colour of a metal", "method": {"name": "r²SCAN", "program": "dft", "known_error": "In our tests on 21 metals, its reflectance near 633 nm missed the measured one by 4 percentage points in the median, but by 19 to 28 in copper, TiN and AuAl₂, and in an earlier test by 38 in VN."}, "notes": ["The spectrum is that of independent particles, without local fields or spin–orbit coupling. The free electrons' damping isn't calculated, but taken as 0.1 eV. The transitions between bands are smeared by 0.1 eV, and their lifetimes, which would smooth peaks and dips, are left out.", "A reflectance is a flat surface's at normal incidence, and the colour is that of its mirror reflection in daylight. They and ε are means over polarisations. The film is free-standing and has that mean ε, and the sunlight is AM1.5G. The sphere is far smaller than the wavelength, and a value for a range is a mean over photon energy.", "The lowest plasmon is taken as the first energy at which ε₁ rises through zero with an ε₂ under 2, or under 5 if that zero is sharp. The strongest peak of energy loss can lie far higher. Over 8 eV ε₁ often grazes zero, so the plasmon can be many eV wide, and another zero could have counted. Its energy hasn't been tested against measurement."], "structure": {"cell": {"a": 4.107, "b": 6.792, "c": 11.371}, "sites": [["Ir", "2a", 0, 0, 0], ["Pt", "4i", 0, 0, 0.297], ["Zn", "4h", 0, 0.1983, 0.5], ["Zn", "4j", 0.5, 0, 0.1483], ["Zn", "8l", 0, 0.2905, 0.1447]], "relaxed_in": "r²SCAN", "starting_structure": "a calculated one from the Alexandria database"}, "values": {"unscreened_plasma_energy_of_free_electrons_eV": 5.45, "least_unscreened_plasma_energy_over_polarisations_eV": 3.82, "polarisation_of_plasmon_and_onset": "along a", "lowest_plasmon_eV": 14.03, "interband_onset_eV": null, "reflectance_percent": {"450 nm": 47, "550 nm": 56, "633 nm": 59, "650 nm": 61}, "permittivity_at_633_nm": {"ε1": -3.8, "ε2": 18}, "interband_ε2": {"0.5 eV": 57, "0.75 eV": 38, "1 eV": 23, "1.25 eV": 19, "1.5 eV": 19, "2 eV": 17, "3 eV": 12, "5 eV": 8.6}, "plasmonic_quality_−ε1/ε2_at_633_nm": 0.21, "colour_CIELAB": {"L*": 80, "a*": -1, "b*": 8, "C*": 8}, "sunlight_absorbed_by_an_opaque_piece_percent": 38, "daylight_through_a_10_nm_film_percent": 27, "width_of_hyperbolic_range_eV": 0.0, "absorption_of_a_small_sphere_in_water_um2_per_um3": {"400 to 700 nm": 19, "700 to 1350 nm": 4.9}, "mean_interband_ε2_from_800_to_2500_nm": 29}, "ground_state": {"method": "r²SCAN", "program": "dft", "energy_above_hull_meV_per_atom": 16, "magnetic_order": "none"}, "notes_on_the_results": {"notes": ["The free electrons' plasma energy is 5.45 eV (6.5 along a, 5.7 along b and 3.8 along c). The plasmon is given for light polarised along a, where the crystal conducts best. That polarisation's ε₁ first rises through zero at 2.86 eV, but with an ε₂ of 7.3 that is too damped to count as a plasmon. The lowest zero that is sharp, or has little loss, is the plasmon at 14.03 eV.", "For light polarised along a, the ε₂ of the transitions between bands is already over 1 at 0.3 eV, the lowest energy that is looked at, so no onset is given. A clear window, in which it stays under 1 just above the plasmon, is looked for only where the plasmon lies under 5 eV.", "At 633 nm, by axis, ε is −10 + 11i along a, −2.6 + 17i along b and 1.1 + 26i along c. Depending on the polarisation, it reflects 67% along a, 54% along b and 57% along c, a contrast of 13 points.", "The absorption of a small sphere of it in water has no strong, clear peak between 0.5 and 5 eV, but rises to 60 μm² per μm³ by 5 eV. The sphere's plasmon needs ε₁ near −3.5 and a small ε₂.", "From 0.95 eV to 2.84 eV, ε₁ is negative for one polarisation and positive for another, and that is the widest of several such stretches. But to count as hyperbolic it has to be larger in size than ε₂ in both, and no such range is 0.05 eV wide. Within that stretch it comes nearest at 1.52 eV, where ε is −17 + 17i along a, −6.8 + 20i along b and 15 + 23i along c."]}, "run_times": {"this_property": ["r²SCAN single point with independent-particle optics (11 atoms, 432 k-points, 141 bands, k·p interpolation between the k-points): 91 s on 4 vCPUs (AMD EPYC)."]}}